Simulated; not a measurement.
{"formula": "AgCu3F7", "space_group": "P-1", "property": "lattice thermal conductivity", "of": {"temperature_K": 600}, "method": {"name": "the phonons' Boltzmann equation with three-phonon, four-phonon and isotope scattering but none by spins, and wave-like tunnelling between branches, on forces from r²SCAN", "program": "The DFT code, phono3py 4.13 and FourPhonon 1.3, with our own scripts for the force constants", "known_error": "In our tests near 300 K, some in PBEsol, crystals that were too anharmonic for this method or had imaginary modes came out at 0.3 to 4 times the measured value."}, "notes": ["The crystal is taken as perfectly ordered, and any mixing of its elements on one kind of site, as in a solid solution, would usually lower the conductivity, and greatly if their masses differ widely.", "The forces are those of the antiferromagnetic state that was calculated, at 0 K. Heat that the spins carry is left out, and so is their scattering of phonons. That scattering would lower the lattice's part, above all where the spins are disordered. In our test at 300 K, MnF₂, MnO and MnTe, and NiO and Fe₂O₃ with a U, came out at 0.7 to 1.4 times their measured conductivities, but Cr₂O₃ at 3.4 times.", "An element's sites are numbered in the order in which the structure lists them.", "Wavevectors q are in the reciprocal axes of the conventional cell.", "The remaining notes are on the crystal's structure and ground state.", "r²SCAN can choose the wrong magnetic order, or give one to a crystal that really has none."], "caution": "Some of these results are doubtful; see the notes after them.", "structure": {"cell": {"a": 5.299, "b": 5.318, "c": 5.569, "alpha": 70.73, "beta": 70.38, "gamma": 82.45}, "sites": [["Ag", "1a", 0, 0, 0], ["Cu", "1e", 0.5, 0.5, 0], ["Cu", "2i", 0.3178, 0.7686, 0.4543], ["F", "1b", 0, 0, 0.5], ["F", "2i", 0.1999, 0.6168, 0.2454], ["F", "2i", 0.3347, 0.3375, 0.7391], ["F", "2i", 0.4353, 0.816, 0.7308]], "relaxed_in": "r²SCAN", "starting_structure": "a calculated one from the Alexandria database"}, "values": {"conductivity_W_per_m_K": null}, "ground_state": {"method": "r²SCAN", "program": "dft", "energy_above_hull_meV_per_atom": 77, "magnetic_order": "antiferromagnetic"}, "notes_on_the_results": {"notes": ["The conductivity isn't settled, since in displacements as large as thermal motion's at 600 K the cubic forces are 32.7% of the harmonic ones, and we trust force constants of the lattice at rest only up to 30%. The fitted force constants give no imaginary phonon.", "Its phonons' widths are on average 35.7% of their frequencies, counting none as over 100%, where we trust this perturbation theory only up to 8%. Without four-phonon scattering, whose calculated rates are unsure once they are so high, the mean width would be 19.5%. The solution itself came to 0.80 W/(m K), as a mean over directions. That and the figures below may be far off, and count as no values. In our tests, crystals that were too anharmonic mostly came out at 0.4 to 0.9 times their measured conductivities, but CuI at 4 times. The force constants were fitted to the forces in 70 randomly displaced supercells, with Born charges found by perturbation theory with PBEsol+U, on the crystal as relaxed in that, with a U of 7 eV on Cu.", "By direction, the solution came to 0.78 W/(m K) along a, 0.73 along b and 0.86 along c, and its principal values are 0.51, 0.86 and 1.03. The lowest lies 40° from b.", "The heat capacity is 3.15 MJ/(m³ K). In displacements as large as classical thermal motion's, the cubic forces are 33% of the harmonic ones. The strongest bonds set that figure, which says little of a loosely held atom. Over all the modes, most of which carry little heat, the phonons' widths are on average 35.7% of their frequencies, and would be 19.5% without four-phonon scattering. Four-phonon collisions make 37% of the scattering of those that carry the heat.", "Half of the heat is carried by phonons below 37 cm⁻¹, and nine tenths below 330, in a spectrum that reaches 520. Half is carried by free paths of over 1.6 nm, in modes that hold 0.56% of the heat capacity. Half is carried by phonons that are faster than 2.0 km/s, and half by those that live longer than 0.81 ps. These medians follow whichever modes still carry the heat, so more scattering can raise them. Those figures are of the mean over directions. In the worst one, half of the heat is carried by modes that hold 0.46% of the heat capacity, and the carriers' velocities have a median component that way of 1.2 km/s, and their lifetimes a median of 0.72 ps. In the best, those are 0.22%, 1.7 km/s and 1.3 ps.", "By frequency, in steps of 50 cm⁻¹ from zero, the shares of the heat are 57, 9, 4, 7, 5, 4, 6, 1 and 2%, with 4% above 450. By branch, counted from the lowest at each wavevector, the first 6 carry 23, 23, 13, 2, 3 and 1%, and the other 27 together 34%.", "These are the 8 modes with the largest shares of the heat on this mesh of 891 wavevectors, each with its number of equivalent wavevectors, its frequency, speed and lifetime, and their joint share: branch 1 at q = (1/11, 0, 0), ×2, 13 cm⁻¹, 2.7 km/s, 18 ps, 5.2%; branch 2 at q = (0, 0, 1/9), ×2, 19 cm⁻¹, 2.6 km/s, 10 ps, 3.5%; branch 3 at q = (1/11, 0, 0), ×2, 28 cm⁻¹, 4.9 km/s, 3.2 ps, 3.2%; branch 2 at q = (1/11, 1/9, 1/9), ×2, 21 cm⁻¹, 3.1 km/s, 4.9 ps, 2.4%; branch 2 at q = (1/11, 0, 0), ×2, 13 cm⁻¹, 2.2 km/s, 10 ps, 2.0%; branch 3 at q = (0, 1/9, 0), ×2, 33 cm⁻¹, 4.7 km/s, 1.6 ps, 2.0%; branch 1 at q = (0, 0, 1/9), ×2, 13 cm⁻¹, 2.2 km/s, 6.7 ps, 1.6%; branch 1 at q = (0, 1/9, 0), ×2, 14 cm⁻¹, 1.9 km/s, 7.1 ps, 1.4%. The modes nearest Γ also stand for the longer waves that the mesh misses, so their shares, and those of the lowest frequencies, depend on the mesh. The four-phonon rates are sampled at random, so the lifetime and share of a mode that is scattered mostly that way can be far off.", "It would be 23% higher without four-phonon scattering, the same with one isotope of each element, and the same by relaxation times, which treat every collision as resisting the flow. Tunnelling between modes gives 70% of it, or 0.56 W/(m K), which is left out of the shares of the heat above. Our own correction for the longest sound waves, which phono3py's mesh samples poorly, gives 5% of the conductivity. In grains of 100 nm, whose walls scatter every phonon, it is 0.78 W/(m K), or 98% as much. That includes 0.56 W/(m K) of tunnelling, which was calculated again with the walls' scattering added to the modes' widths. Of the heat in those grains, tunnelling aside, half is carried below 41 cm⁻¹ and nine tenths below 334, and the lowest three branches carry 56%. With tunnelling, the conductivity within such a grain is 0.76 W/(m K) along a, 0.71 along b and 0.85 along c. Tunnelling isn't calculated again for the mean values without four-phonon scattering and with one isotope of each element, but is held at 0.56 W/(m K).", "By the fitted force constants, the lowest optical mode at Γ is 58 cm⁻¹, with 73% of its kinetic energy on Ag, 15% on Cu (11% on Cu2) and 12% on F; and the lowest mode of the waves that double the cell, at q = (1/2, 0, 0), is 31 cm⁻¹, with 52% of its kinetic energy on Cu (52% on Cu2) and 39% on Ag. Under 40 cm⁻¹ the fit can be off by tens of cm⁻¹, and can hide a weak instability. A mode can be low because its atoms are heavy, so these shares needn't show which atom is held most loosely.", "At 600 K its phonons are strongly damped. Heat then also shifts their frequencies, which is left out, and can change the value by a third or more.", "A separate calculation of its harmonic spectrum, by frozen waves, found no imaginary mode at its own wavevectors.", "The remaining notes are on the crystal's structure and ground state.", "The crystal's relaxation began in space group C2/m with 11 atoms in the primitive cell, and didn't keep that symmetry.", "Without a U, the gap in r²SCAN of a compound with moments on an open d shell can be several times too narrow."]}, "run_times": {"this_property": ["Drawing of randomly displaced supercells: 3 s on 4 vCPUs (Intel Xeon).", "r²SCAN single point, 74 runs (spin-polarised): from 17 s (66 atoms, 2×2×2 k-mesh) to 6.7 min (110 atoms, 18 k-points) on 16 vCPUs, summing to 71 min.", "PBEsol+U single point, 4 runs (22 atoms, spin-polarised): from 14 s (24 k-points, light settings) to 24 s (40 k-points) on 4 vCPUs (Intel Xeon), summing to 74 s.", "PBEsol+U search for the lowest filling of the orbitals, 2 runs (22 atoms, 12 k-points, spin-polarised, light settings): 11 to 69 s each on 4 vCPUs (Intel Xeon).", "PBEsol+U relaxation, 3 runs (22 atoms, spin-polarised): from 14 s (40 k-points, 2 steps) to 35 s (144 k-points, 2 steps) on 16 vCPUs (AMD EPYC), summing to 78 s.", "PBEsol+U single point with band energies, 2 runs (22 atoms, 144 k-points, spin-polarised): 33 s (bands at 51 k-points) and 40 s (bands at 101 k-points) on 16 vCPUs.", "PBEsol+U DFPT permittivity and Born charges with their ground state (22 atoms, 100 k-points, further k-points of its own for the field's response, spin-polarised): 2.2 min on 16 vCPUs (AMD EPYC).", "phono3py and FourPhonon, phonon Boltzmann transport with three-phonon scattering and randomly sampled four-phonon processes, after a fit of force constants to given forces (11 atoms, 891 three-phonon q-points): 9.5 min on 16 vCPUs (AMD EPYC).", "Together these used 23 vCPU-hours."]}}